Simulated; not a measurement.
{"formula": "RaLu2F8", "space_group": "C2/m", "property": "refractive index and optical absorption", "method": {"name": "r²SCAN by independent particles, moved to HSE06's gap, without excitons, local fields, phonons or spin–orbit coupling", "program": "dft", "known_error": "In our tests on 54 crystals with direct gaps over 1.2 eV, it missed the refractive index measured below the gap by 3% on average, while Abbe numbers were about a quarter too high, and absorption near the edge was often only half the measured."}, "notes": ["r²SCAN puts lutetium's filled 4f level too high, so it may form the valence top here or mix into it, where a real crystal's doesn't.", "The onsets rest on HSE06's gap, which is too narrow in such halides, and leave out excitons, which lower a real edge and so take back part of that error. In our tests on five, that gap lay from 1.5 eV under the measured edge of absorption to 0.3 above it.", "The remaining notes are on the crystal's structure and ground state.", "Nearly all the compounds of Ra from which the hull is built are copies of like elements' compounds, so a missing competing phase is likelier than usual.", "r²SCAN puts Lu's filled 4f levels above fluorine's 2p band, so a fluoride's gap can be too narrow in r²SCAN. In our tests two Lu fluorides' gaps lay 1.2 to 1.3 eV under those with Y in place of Lu, against 0.2 to 0.3 in HSE06.", "The gap of a halide in r²SCAN is typically 25 to 35% too narrow, by our tests.", "With spin–orbit coupling a gap in r²SCAN is usually too narrow, so it needn't be nearer the real one than the gap without."], "values": {"refractive_index_at_long_wavelengths": 1.57, "electronic_permittivity": 2.47, "refractive_index_at_589_nm": 1.58, "refractive_index_at_589_nm_by_polarisation": {"at 46° from c": 1.57, "at 38° from a": 1.58, "along b": 1.59}, "birefringence_at_long_wavelengths": 0.012, "birefringence_at_589_nm": 0.013, "abbe_number": 110, "onset_of_direct_absorption_at_1_per_μm_eV": 9.57, "onset_above_band_gap_eV": 0.37, "onset_of_direct_absorption_at_10_per_μm_eV": 10.25, "direct_absorption_at_589_nm_per_μm": 0, "efficiency_of_an_ideal_solar_cell_0.5_μm_thick_by_direct_absorption_percent": 0.0}, "structure": {"cell": {"a": 6.912, "b": 10.515, "c": 4.259, "beta": 98.4}, "sites": [["Ra", "2a", 0, 0, 0], ["Lu", "4h", 0, 0.3253, 0.5], ["F", "4g", 0, 0.2673, 0], ["F", "4i", 0.4003, 0, 0.2328], ["F", "8j", 0.1873, 0.1432, 0.5564]], "relaxed_in": "r²SCAN", "starting_structure": "a guess, made by putting other elements into another crystal's structure, with its cell estimated from like compounds, by learned potentials and a fit to DFT's volumes"}, "ground_state": {"method": "r²SCAN", "program": "dft", "energy_above_hull_meV_per_atom": 0, "magnetic_order": "none"}, "notes_on_the_results": {"notes": ["Every transition is moved up by 1.76 eV, which makes the least direct gap 9.35 eV, as in HSE06. The band gap in HSE06 is 9.20 eV, and without phonons nothing is absorbed between the two.", "The transition across r²SCAN's least direct gap, at Γ, is weak: its Kane energy 2|p|²/m is 0.41 eV, as a mean over polarisations. That is summed over the 2 transitions within about 0.03 eV of the lowest. The first transition at that point whose mean Kane energy is 1 eV or more lies 0.20 eV higher.", "Some polarisation reaches 1 per μm at 9.49 eV, and at 10.15 eV all of them do, a spread of 0.67 eV. The first polarisation lies at 32° from c and the last at 46° from a, 84° apart.", "Up to 16 eV, the mean ε₂, smoothed by 0.1 eV, has a peak of 4.3 at 13.4 eV."]}, "run_times": {"this_property": ["HSE06 single point with band energies (11 atoms, 36 k-points, bands at 5 k-points): 20 s on 16 vCPUs (Intel Xeon).", "r²SCAN single point with independent-particle optics, 2 runs (11 atoms, 120 k-points): 44 s (1 k-point for the optics, 43 empty bands) and 11 min (56 empty bands, k·p interpolation between the k-points) on 4 vCPUs (Intel Xeon).", "Together these used 54 vCPU-minutes."]}}